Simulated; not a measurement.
{"formula": "Os2Si3", "space_group": "Pbcn", "property": "band gap", "method": {"name": "HSE06, without phonons or spin–orbit coupling, but for the values that name the coupling", "program": "dft", "known_error": "In our tests on 13 compounds of Ru, Rh or Os without moments, to which it gave under 2.3 eV, HSE06's gap was always wider than the measured one, by 0.35 eV on average."}, "notes": ["The change that spin–orbit coupling makes to the gap is from HSE06 made self-consistent with it."], "caution": "The crystal's structure or ground state is in some doubt; see the notes after the results.", "structure": {"cell": {"a": 11.188, "b": 8.963, "c": 5.591}, "sites": [["Os", "4c", 0, 0.0374, 0.25], ["Os", "4c", 0, 0.577, 0.25], ["Os", "8d", 0.2449, 0.1871, 0.2377], ["Si", "8d", 0.0742, 0.2048, 0.9427], ["Si", "8d", 0.1324, 0.3965, 0.397], ["Si", "8d", 0.1804, 0.0636, 0.5895]], "relaxed_in": "r²SCAN", "starting_structure": "a calculated one from the Materials Project"}, "values": {"band_gap_eV": 1.43, "gap_type": "direct", "valence_top_at": "Γ", "conduction_bottom_at": "Γ", "least_direct_gap_eV": 1.43, "band_gap_with_spin_orbit_eV": 1.34, "least_direct_gap_with_spin_orbit_eV": 1.34}, "measured": ["Measured: band gap 2.3 eV (direct, approximate).", "Measured: band gap 2.3 eV (Ru2Si3 type, orthorhombic, 300 K, direct).", "Measured: band gap 2.3 eV (orthorhombic)."], "ground_state": {"method": "r²SCAN", "program": "dft", "energy_above_hull_meV_per_atom": 0, "band_gap_eV": 0.95, "band_gap_with_spin_orbit_eV": 0.86, "magnetic_order": "none"}, "notes_on_the_results": {"notes": ["The remaining notes are on the crystal's structure and ground state.", "Learned potentials relaxed some other structures of this formula and put them higher, and DFT didn't calculate them, so one may still be lower."]}, "run_times": {"this_property": ["HSE06 single point with band energies (40 atoms, 45 k-points, bands at 8 k-points): 52 s on 32 vCPUs (AMD EPYC).", "HSE06 single point (40 atoms, 12 k-points): 26 s on 16 vCPUs (AMD EPYC).", "HSE06+SOC single point (40 atoms, 12 k-points): 2.9 min on 32 vCPUs (AMD EPYC).", "Together these used 2.1 vCPU-hours."]}}